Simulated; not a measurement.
{"formula": "InAl2As3", "space_group": "Cc", "property": "point defect", "of": {"defect": "interstitial H"}, "method": {"name": "DD-RSH-CAM supercell at one k-point, with the atoms held where r²SCAN+rVV10 left them after a search in PBEsol, and corrected for its size", "program": "VASP 6.6.1, with our DFT code for the band gap and the permittivities, and pydefect 0.10.1 for the correction", "known_error": "Hydrogen's levels were 0.13 eV from measured ones on average in eight semiconductors."}, "notes": ["Charges from +1 to −1 were calculated, in a supercell of 48 atoms whose images lie 10.8 Å apart. There, at one mean-value k-point, away from Γ, VASP relaxed ten defect structures with PBEsol, and then, with r²SCAN+rVV10, the best at each charge that the defect held. A relaxation stops, often at its first step in the second functional, once it is predicted to gain under 4 meV more in the first or 8 meV in the second, and that gain is counted. One that runs out of steps may have up to 50 meV left. The size correction (after Kumagai and Oba) uses a static permittivity of 11.4 to 11.6 by axis.", "Only its likeliest places were calculated, so a lower one may have been missed. Only the nearest neighbours are listed, so longer bonds may be left out.", "The remaining notes are on the crystal's structure and ground state.", "The gap in r²SCAN+rVV10 is typically 20 to 30% too narrow, by our tests."], "values": {"host_band_gap_eV": 2.17, "stable_charges": [1, -1], "transition_levels": [{"charges": "+1/-1", "above_valence_band_eV": 1.11, "below_conduction_band_eV": 1.06}]}, "structure": {"cell": {"a": 7.094, "b": 12.304, "c": 7.09, "beta": 109.35}, "sites": [["In", "4a", 0, 0.0862, 0], ["Al", "4a", 0.0007, 0.2534, 0.5007], ["Al", "4a", 0.0006, 0.4172, 1], ["As", "4a", 0.1075, 0.4178, 0.3675], ["As", "4a", 0.1329, 0.2605, 0.8693], ["As", "4a", 0.1367, 0.0926, 0.3901]], "relaxed_in": "r²SCAN+rVV10", "starting_structure": "a calculated one from the Alexandria database"}, "ground_state": {"method": "r²SCAN+rVV10", "program": "our DFT code", "energy_above_hull_meV_per_atom": 3, "magnetic_order": "none"}, "notes_on_the_results": {"notes": ["VASP then ran DD-RSH-CAM on three of the defect's structures and on the perfect cell, with the atoms held. Those are the states that were stable in r²SCAN or might become so, and the hybrid hasn't tested any other charge. The valence-band top is the perfect cell's highest level, moved by r²SCAN's step from its k-point to the true top, and the gap of 2.2 eV is DD-RSH-CAM's by our DFT code. DD-RSH-CAM's share of exact exchange falls from 100% at short range to 11% at long range, which is the inverse of the crystal's electronic permittivity, and is half way between at 0.4 Å.", "As the Fermi level rises through the gap, the defect's charge goes from +1 to −1. (+1/−1) lies 1.11 eV above the valence-band top and 1.06 eV below the conduction-band bottom. It takes more than one electron at once (negative U), and there the charge 0 lies 0.65 eV higher.", "Counting from the valence-band top, the study from r²SCAN+rVV10's energies, in HSE06's gap of 2.0 eV, has (+1/−1) at 0.93 eV. That puts (+1/−1) 1.11 eV below HSE06's conduction-band bottom.", "At a charge of +1, it has 1 As at 1.50 Å. At a charge of −1, it has 2 Al at 1.74 to 2.08 Å."]}, "run_times": {"this_property": ["Our DFT code, r²SCAN DFPT permittivity and Born charges with their ground state (12 atoms, 60 k-points, 6×6×6 k-mesh for the density and further k-points of its own for the field's response): 7 s on one H100 GPU.", "Our DFT code, RPA@r²SCAN dielectric matrix at one q-point with its ground state (12 atoms, 3 k-points, 1,218 empty bands, 150 eV screening cutoff): 51 s on 16 vCPUs (Intel Xeon).", "Our DFT code, DD-RSH-CAM single point (12 atoms, 36 k-points): 1.9 min on 16 vCPUs (AMD EPYC).", "Our DFT code, DD-RSH-CAM's screened stand-in single point with band energies (12 atoms, 36 k-points, bands at 2 k-points): 1.9 min on 16 vCPUs (AMD EPYC).", "Our DFT code, r²SCAN single point, 2 runs (12 atoms): 22 s (36 k-points) and 24 s (135 k-points) on 4 vCPUs.", "Our DFT code, r²SCAN single point with band energies, 3 runs (12 atoms): from 26 s (4×4×4 k-mesh, bands at 4 k-points) to 30 s (36 k-points, bands at 64 k-points) on 4 vCPUs (Intel Xeon), summing to 83 s.", "Our DFT code, HSE06 single point with band energies (12 atoms, 36 k-points, bands at 2 k-points): 85 s on 16 vCPUs (AMD EPYC).", "Our DFT code, r²SCAN DFPT Γ-point phonons, permittivity and Born charges with their ground state (12 atoms, 60 k-points, 6×6×6 k-mesh for the density and further k-points of its own for the field's response): 10 min on 4 vCPUs (Intel Xeon 6975P-C).", "pydefect, finite-size charge corrections, 12 runs: 2 to 3 s each on 4 vCPUs, summing to 28 s.", "Its runs, timed or not, include those on the perfect crystal, and the semilocal search for the defect's structures."]}}